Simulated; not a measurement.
{"formula": "Zr4SnN3", "space_group": "P6_3/mmc", "property": "orbital make-up of the electronic states", "method": {"name": "r²SCAN, with Löwdin's projections of the states", "program": "our DFT code", "known_error": "In our tests on 61 crystals, our DFT code and VASP agreed within 0.05 eV on a centre and 1 point on a share nine times in ten, but another choice of orbitals often changes a share by 10 to 60% of itself, and typically moves a centre by 0.1 eV, or by 0.3 for an early metal's d and 0.7 for a metal's p."}, "notes": ["Our DFT code projects the states on free atoms' orbitals, made orthogonal by Löwdin's method, and our own script averages over energy, so counts and shares are approximate.", "A shell's centre is the mean energy of the middle 80% of its filled states, over all its element's atoms, and its marks are the means around their 10% and 90% points. Its count includes its share of the bonds, so a formally empty shell has one too.", "What a shell has below the lowest energy that is counted, as in the 2s bands of N, O and F, is left out, so its count can be short.", "Energies are from the Fermi level, and states are counted down to −12 eV, or −17 for Sn 5s. A shell may have gaps between its marks, so its centre is a mean and needn't be a level. Weight in a distant band can pull a mark far out, and the centre too.", "Densities of states are of both spins, and are converged to about 5%, except beside narrow peaks and in dips. Those at the Fermi level are averaged over about 0.1 eV, so beside a steep edge they take in its tail.", "The rest of the states lies in shells that aren't named, such as most elements' outer s, or in no orbital, as between the atoms. Most metals' empty p shells aren't projected on, so their neighbours' counts and shares take in part of that weight.", "These states are calculated without spin–orbit coupling, which would split Sn 5p."], "structure": {"cell": {"a": 3.269, "c": 25.316}, "sites": [["Zr", "4e", 0, 0, 0.1541], ["Zr", "4f", "1/3", "2/3", 0.0536], ["Sn", "2c", "1/3", "2/3", 0.25], ["N", "2a", 0, 0, 0], ["N", "4f", "1/3", "2/3", 0.6029]], "relaxed_in": "r²SCAN", "starting_structure": "a calculated one from the Open Quantum Materials Database"}, "values": {"filled_shells": {"Zr 4d": {"electrons_per_atom": 2.7, "centre_eV": -3.68, "lower_mark_eV": -6.6, "upper_mark_eV": -0.7}, "Sn 5s": {"electrons_per_atom": 1.4, "centre_eV": -7.99, "lower_mark_eV": -10.6, "upper_mark_eV": -3.8}, "Sn 5p": {"electrons_per_atom": 2.7, "centre_eV": -3.6, "lower_mark_eV": -7.8, "upper_mark_eV": -1.6}, "N 2p": {"electrons_per_atom": 4.1, "centre_eV": -5.47, "lower_mark_eV": -6.7, "upper_mark_eV": -3.9}}, "states_at_the_fermi_level_per_eV_per_atom": 0.36, "mean_states_per_eV_per_atom_in_ranges_from_the_fermi_level": {"−1.5 to 0 eV": 0.27, "−0.3 to 0 eV": 0.32, "0 to 0.3 eV": 0.45, "0 to 1.5 eV": 0.52}, "shares_at_the_fermi_level_percent": {"Zr 4d": 75, "N 2p": 11, "Sn 5p": 9, "Sn 5s": 2, "the rest": 4}, "states_at_the_fermi_level_per_eV_per_atom_of_its_element": {"Zr 4d": 0.54, "Sn 5s": 0.046, "Sn 5p": 0.26, "N 2p": 0.1}}, "ground_state": {"method": "r²SCAN", "program": "our DFT code", "energy_above_hull_meV_per_atom": 37, "magnetic_order": "none"}, "notes_on_the_results": {"notes": ["Within 1.5 eV of the Fermi level the density of states, per eV and atom and averaged over about 0.1 eV, is highest (0.62) at +1.40 eV. Within 1.5 eV of the Fermi level it is lowest (0.17) at −0.75 eV."]}, "run_times": {"this_property": ["Our DFT code, r²SCAN single point with density of states (16 atoms, 507 k-points, 1,587-point k-mesh for the density of states): 21 s on 16 vCPUs (AMD EPYC)."]}}